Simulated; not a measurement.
{"formula": "Na3CmV2O8", "space_group": "P2_1/c", "property": "relaxed structure and formation energy", "method": {"name": "r²SCAN", "program": "dft", "known_error": "On compounds of Pa to Cm in our tests, with or without rVV10, it missed over 50 measured formation enthalpies by 0.07 to 0.08 eV per atom and 147 volumes by 2.2% on average."}, "notes": ["DFT took every step of the relaxation. No distortion of lower symmetry was looked for, except any that an order of spins or orbitals brings, so the crystal may be unstable against one.", "The values with spin–orbit coupling rest on a further run, with no atom moved and the spins started along c. All the others leave it out. With Pa to Cm we haven't tested the coupling's effect on the formation energy against measurement, and it can differ much between functionals and between programs.", "The hull is built from a list of measured and predicted phases of these elements, in the same method. Most of those were relaxed by a learned potential and then loosely by DFT, which in a few left the potential's cell as it was.", "In our tests the cohesive energies of 22 transition metals missed by 0.4 eV per atom on average, and a compound carries its elements' errors in proportion.", "In our tests the cohesive energies of Th to Cm missed by up to 1 eV per atom.", "The density takes Cm's mass number as 247.", "A label such as Na1 counts that element's sites, in the structure's order.", "The formation energy is relative to bcc Na, antiferromagnetic distorted double hcp Cm, bcc V and O₂ molecules.", "Nearly all the compounds of Cm from which the hull is built are copies of like elements' compounds, so a missing competing phase is likelier than usual.", "Curium has no stable isotope, so this crystal is radioactive.", "Its gap is called direct or indirect in the zone of the magnetic cell, which is twice as large as the crystal's primitive cell and folds its bands.", "In a wide-gap oxide of Ti, V, Nb, Ta, Mo or W, the gap in r²SCAN is typically 0 to 15% below the measured edge of absorption, by our tests.", "With spin–orbit coupling a gap in r²SCAN is usually too narrow, so it needn't be nearer the real one than the gap without.", "r²SCAN can choose the wrong magnetic order, or give one to a crystal that really has none."], "caution": "Some of these results are doubtful; see the notes after them.", "values": {"formation_energy_eV_per_atom": -2.689, "energy_above_hull_meV_per_atom": 13, "cohesive_energy_eV_per_atom": 5.48, "band_gap_eV": 3.13, "gap_is_direct": true, "least_direct_gap_eV": 3.13, "density_g_per_cm3": 4.61, "volume_Å3_per_atom": 14.04, "magnetic_order": "antiferromagnetic", "kind_of_order_is_decided_in_this_method": true, "net_moment_μB_per_formula_unit": 0.0, "formation_energy_with_spin_orbit_eV_per_atom": -2.684, "band_gap_with_spin_orbit_eV": 2.64, "dimensions_of_bonding": 3, "is_polar": false, "nearest_neighbours_Å": {"V–O": 1.67, "Na–O": 2.29, "Cm–O": 2.33}, "neighbours": {"Na1": "6 O (2 at 2.29, 2 at 2.33 and 2 at 2.81 Å) [NaO₆ octahedron, uneven bonds, angles 78 to 102°]", "Na2": "6 O (5 at 2.37 to 2.57 and 1 at 3.08 Å) [2 more O at 3.25 to 3.31 Å]", "Cm": "6 O (2 at 2.33, 2 at 2.35 and 2 at 2.36 Å) [CmO₆ octahedron, angles 81 to 99°]", "V": "4 O at 1.67 to 1.74 Å [VO₄ tetrahedron]", "O1": "1 V at 1.72 Å, 1 Cm at 2.35 Å and 1 Na at 2.41 Å", "O2": "1 V at 1.74 Å, 3 Na (1 at 2.33, 1 at 2.46 and 1 at 3.08 Å) and 1 Cm at 2.36 Å", "O3": "1 V at 1.67 Å and 3 Na (1 at 2.29, 1 at 2.37 and 1 at 2.57 Å)", "O4": "1 V at 1.73 Å, 1 Cm at 2.33 Å and 2 Na at 2.41 and 2.81 Å"}, "shortest_distances_of_other_pairs_Å": {"Na–V": 3.24, "Na–Na": 3.37, "Na–Cm": 3.6, "Cm–V": 3.64}, "lowest_mixture_of_other_formulas": [{"formula": "Na3VO4", "space_group": "Pmn2_1", "share_of_atoms": 0.571, "formation_energy_eV_per_atom": -2.343, "structure_is_from": "the Materials Project"}, {"formula": "CmVO4", "space_group": "I4_1/amd", "share_of_atoms": 0.429, "formation_energy_eV_per_atom": -3.172, "structure_is_by_analogy": true}], "energy_above_that_mixture_meV_per_atom": 9}, "structure": {"cell": {"a": 5.486, "b": 9.955, "c": 8.893, "beta": 125.97}, "sites": [["Na", "2a", 0, 0, 0], ["Na", "4e", 0.3059, 0.1399, 0.8015], ["Cm", "2d", 0.5, 0, 0.5], ["V", "4e", 0.2071, 0.6821, 0.2186], ["O", "4e", 0.1265, 0.1307, 0.4809], ["O", "4e", 0.1851, 0.6468, 0.7492], ["O", "4e", 0.255, 0.5971, 0.3961], ["O", "4e", 0.5043, 0.6442, 0.2075]], "relaxed_in": "r²SCAN", "before_relaxation": {"source": "a guess, made by putting other elements into another crystal's structure, with its cell estimated from like compounds, by learned potentials and a fit to DFT's volumes", "space_group": "P2_1/c", "cell": {"a": 5.577, "b": 9.849, "c": 8.919, "beta": 125.32}, "sites": [["Na", "2a", 0, 0, 0], ["Na", "4e", 0.3062, 0.1398, 0.8028], ["Cm", "2d", 0.5, 0, 0.5], ["V", "4e", 0.2029, 0.6826, 0.2173], ["O", "4e", 0.1298, 0.132, 0.4782], ["O", "4e", 0.1847, 0.6445, 0.7498], ["O", "4e", 0.2557, 0.5956, 0.3959], ["O", "4e", 0.4924, 0.6453, 0.2015]]}}, "notes_on_the_results": {"notes": ["Through its 6 O, Na1 shares edges with 4 Na and 2 Cm, and corners with 2 Na (Na–O–Na 106°) and 6 V. Through its 6 O, Na2 shares edges with 3 Na, 1 Cm and 1 V, and corners with 3 Na (Na–O–Na 106 to 164°), 2 Cm and 4 V. Through its 6 O, Cm shares edges with 4 Na, and corners with 4 Na and 6 V. Through its 4 O, V shares an edge with 1 Na, and corners with 7 Na and 3 Cm.", "The crystal lies 13 meV per atom above another structure of this formula, one built by analogy with a form of Na₃NdV₂O₈, in space group C2/c. That structure has a formation energy of −2.702 eV per atom and 13.6 Å³ per atom, and is listed with 84 atoms in its primitive cell. On its own mesh of k-points, that structure's gap is 3.2 eV in r²SCAN (a full calculation may find another magnetic order, and a gap that differs by about 1 eV).", "The relaxed crystal is itself among the listed phases, one built by analogy with a form of Na₃ErV₂O₈.", "Its band edges weren't searched for again with spin–orbit coupling, so its gap with that may be too wide."]}, "run_times": {"relaxation_and_ground_state": ["r²SCAN single point, 14 runs (spin-polarised): from 12 s (28 atoms, 32 k-points, light settings) to 4.7 min (56 atoms, 48 k-points) on 16 vCPUs, summing to 16 min.", "r²SCAN relaxation (28 atoms, 24 k-points, spin-polarised, 7 steps): 1.9 min on 16 vCPUs (Intel Xeon).", "r²SCAN single point with band energies, 3 runs (56 atoms, spin-polarised): from 1.8 min (8 k-points, bands at 13 k-points) to 5.0 min (48 k-points, bands at 63 k-points) on 16 vCPUs (Intel Xeon), summing to 10 min.", "r²SCAN+SOC single point with band energies (56 atoms, 8 k-points, bands at 13 k-points): 8.3 min on 16 vCPUs (AMD EPYC).", "Together these used 9.8 vCPU-hours."]}}